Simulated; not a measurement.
{"formula": "RbLaSiSe4", "space_group": "P2_1", "property": "spin–orbit splittings at the band edges", "method": {"name": "r²SCAN with spin–orbit coupling", "program": "dft", "known_error": "In our tests on 11 semiconductors with no atom heavier than tellurium, r²SCAN's split-off energies were typically 5% under the measured ones (in Carrier and Wei, arXiv:cond-mat/0403409), while its gaps are usually too narrow, and its spin splittings have had only one test against measurement (Sakano et al., arXiv:1205.3005)."}, "notes": ["The bands, and so the gap, were made self-consistent with spin–orbit coupling, with no atom moved.", "Coordinates of k are in the reciprocal axes of the conventional cell.", "The remaining notes are on the crystal's structure and ground state.", "The gap in r²SCAN+rVV10 is typically 20 to 30% too narrow, by our tests."], "structure": {"cell": {"a": 6.783, "b": 7.007, "c": 9.289, "beta": 108.8}, "sites": [["Rb", "2a", 0.2304, 0, 0.4334], ["La", "2a", 0.2683, 0.0149, 0.9493], ["Si", "2a", 0.2937, 0.4872, 0.1841], ["Se", "2a", 0.1005, 0.4889, 0.34], ["Se", "2a", 0.0989, 0.4524, 0.9349], ["Se", "2a", 0.4708, 0.745, 0.7694], ["Se", "2a", 0.4945, 0.7539, 0.2188]], "relaxed_in": "r²SCAN+rVV10", "starting_structure": "a guess, made by putting other elements into another crystal's structure, and relaxing or resizing it with learned potentials"}, "values": {"r²SCAN_gap_without_the_coupling_eV": 2.63, "r²SCAN_gap_with_the_coupling_eV": 2.57, "valence_top_at": "near k = (0.04, 0, 0)", "conduction_bottom_at": "near k = (0.44, 0, −0.17)", "valence_spin_splitting_meV": 8, "valence_spin_splitting_coefficient_α_eV_Å": 0.11, "conduction_spin_splitting_meV": 3}, "ground_state": {"method": "r²SCAN+rVV10", "program": "dft", "energy_above_hull_meV_per_atom": 0, "magnetic_order": "none"}, "notes_on_the_results": {"notes": ["Without the coupling, neither edge is a threefold level that lies clear of the other bands, so no split-off energy is given.", "Spins at the valence edge: the band's two branches lie 8.4 meV apart. The edge lies 0.041 Å⁻¹ from Γ, where time reversal makes them meet, and under 1 meV higher than the band there. Near Γ they part by 2αk, with a linear coefficient α of 0.11 eV Å along [1 0 0] and next to nothing across it. The spins keep mostly to one axis, roughly along [2 0 3]. Their component along it makes up 99% of their squared length, with each direction of k weighted by its splitting squared. Rashba's pattern makes up 53% of the spins' squared length, with the same weights.", "Spins at the conduction edge: the band's two branches lie 2.5 meV apart. The edge lies 0.150 Å⁻¹ from the zone-boundary point k = (0.5, 0, 0), where time reversal makes them meet, and 11 meV lower than the band there. That is more than the splitting, so the edge has been moved by something else, and no linear coefficient describes it."]}, "run_times": {"this_property": ["r²SCAN single point (14 atoms, 24 k-points): 20 s on 4 vCPUs (Intel Xeon).", "r²SCAN single point (14 atoms, 96 k-points): 17 s on 16 vCPUs (Intel Xeon).", "r²SCAN single point with band energies (14 atoms, 24 k-points, bands at 85 k-points): 27 s on 16 vCPUs (Intel Xeon).", "r²SCAN single point with band energies, 2 runs (14 atoms, 24 k-points): 34 s (bands at 20 k-points) and 54 s (bands at 27 k-points) on 4 vCPUs (Intel Xeon).", "r²SCAN+SOC single point with band energies (14 atoms, 24 k-points, with a search for the band edges over many further k-points): 3.1 min on 16 vCPUs (Intel Xeon).", "Together these used 69 vCPU-minutes."]}}